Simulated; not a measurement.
{"title": "NF₃ breaking its N–F bond, on bare Ge(111), with adatoms and rest atoms (2×2)", "sort": "an etchant's dissociation", "process": "chemical etching, by neutral molecules or atoms in a vacuum, with no ions, light or solvent", "equation": "the surface + NF₃(g) → F (on 1 Ge) + NF₂ (near the surface, with no covalent bond to it)", "notation": "A star marks an atom that is bound to the rest of the solid, a dot a dangling bond, and (g) one molecule or atom in the gas.", "surface": "bare Ge(111), with adatoms and rest atoms (2×2).", "molecules": ["NF₃, nitrogen trifluoride"], "series": [{"series": "A molecule breaks one of its bonds on a bare surface (the surface: bare Ge(111), with adatoms and rest atoms (2×2))", "what_changes": "the etchant", "here": "NF₃"}, {"series": "A molecule breaks one of its bonds on a bare surface (the etchant: NF₃)", "what_changes": "the surface and its site", "here": "bare Ge(111), with adatoms and rest atoms (2×2)"}], "method": {"slab": "The slab was cut from the bulk crystal, with 3 bilayers, adatoms on T4 sites and an H-capped back. The lowest bilayer and its H are held. For this record DFT relaxed all but the 36 held atoms of the slab's 87 (Ge₇₅H₁₂), in a periodic cell of 13.86 by 13.86 Å at 120° (1.66 nm²) that is 27.5 Å high.", "dft": "Plane-wave PAW DFT, with a cutoff of 570 eV (around which the plane waves fade out), a 2×2 mesh of k-points shifted from Γ by 0.5 and 0.5 of a step, Gaussian smearing of 0.01 eV and a dipole correction. Each gas is one molecule in a box, at the same cutoff. Structures were converged on r²SCAN+rVV10's own forces, to 0.03 eV/Å unless a doubt says otherwise, by our optimiser, in which a learned potential only chooses the next point. Each energy is then a single point with a search for lower electronic states, magnetic ones included. The values in HSE06-D3(BJ), rev-vdW-DF2 and RPBE are such single points on r²SCAN+rVV10's structures, and not those methods' own minima or saddles. RPBE has no dispersion term, so can put a state that dispersion binds, as it does a large adsorbed molecule, far too high.", "search": "Paths were searched with the potential PET-MAD (PET-MAD-S 1.6, learned from r²SCAN without spin), with D3(BJ) added. From 4 choices of reacting atoms it relaxed 112 poses with the bonds half made, tried to climb from 16 of them to saddles, and drove the bonds from 10 other starts, and found 10 paths, repeats included. The choices were of these sorts: with only F drawn to Ge; with F drawn to Ge and N to Ge. 4 of the lowest paths were then tried in DFT. The record gives one that runs downhill from the gas if there is one, and otherwise the lowest, preferring those without side reactions. Each saddle has a negative curvature in DFT, and was followed down on both sides. A lower path, or another reaction altogether, may exist. Any barrier between the gas and the path's start wasn't searched for in DFT. Beside those counts, a second search from 40 new starts, with another learned potential, offered DFT no further path. The lowest product was sought from poses of the whole gas, and then by 605 relaxations in another learned potential, with the fragments set down at random sites or as in like cases' products. DFT relaxed 5 of the forms that those searches gave. The times that are listed leave out those searches' runs on the potentials.", "zero_point_terms": "They are harmonic, from the vibrations of 8 atoms at and around the reacting bonds, with all the others held.", "warnings": "The optimiser's points go through the program's interface for dynamics, which can warn of a trajectory's energy whenever the search jumps to an unrelated structure. A real change of electronic state at a given structure shows against its single point, and is then listed as a doubt."}, "known_errors": ["This sort of step hasn't been checked against measurements. Where 17 saddles from the same search were set against experiments, mostly for small molecules on silicon and metals, r²SCAN+rVV10's energy from the gas was off by 0.38 eV on average (70% of their mean size), and too low in 16.", "In a random 44 steps with a whole barrier, a harder search from another seed moved that by a mean 0.04 eV (3%), and lowered no highest saddle by over 0.05 eV, but in two it found only a barrier 0.3 or 0.5 eV (5 or 48%) higher. Of eight with a partial or stray path, it lowered one by 1.05 eV (75% of those barriers' mean). Of 11 with no barrier, it gave a saddle in one. ", "Energies are electronic ones, extrapolated to no smearing, with no zero-point, thermal or entropy terms and no spin–orbit coupling. They hold for this slab and coverage, and the slab's size wasn't varied for this case.", "The usual search tries only some starts, at nearby pairs of sites, so for a dissociation it can miss a much easier route, such as an attack from another side or by a farther atom."], "doubts": ["Some of these results are doubtful; see the notes after them."], "reacting_bonds": {"mechanism_searched": "One N–F bond parts. The halves were drawn towards open atoms of the surface, but are free to end anywhere, or to part further.", "site_and_mechanism": "with only F drawn to Ge", "bonds_to_break": ["F89–N88"], "pairs_that_the_search_drew_together": ["Ge63–F89"]}, "outcome": "One saddle was found on the path. The lowest product found with no other bond of the gas parted is F (on 1 Ge) + NF₂ (on 1 Ge), with the surface's Ge49–Ge73 parted.", "values": [{"quantity": "barrier", "definition": "The energy of the saddle less that of the path's start.", "eV": {"r²SCAN+rVV10": 0.37, "HSE06-D3(BJ)": 0.66, "rev-vdW-DF2": 0.16, "RPBE": 0.18}, "agreement": "The slab's 3 methods with dispersion span 0.50 eV, or 135% of r²SCAN+rVV10's value.", "zero_point_term_to_add_eV": {"r²SCAN+rVV10": -0.05}}, {"quantity": "saddle's energy from the gas", "definition": "The energy of the saddle less that of the reactants apart. It's negative where the saddle lies below the gas's level.", "eV": {"r²SCAN+rVV10": 0.14, "HSE06-D3(BJ)": 0.5, "rev-vdW-DF2": 0.0, "RPBE": 0.32}, "agreement": "The slab's 3 methods with dispersion span 0.50 eV, or 357% of r²SCAN+rVV10's value. RPBE, without dispersion, has the same sign as r²SCAN+rVV10.", "zero_point_term_to_add_eV": {"r²SCAN+rVV10": -0.04}}, {"quantity": "reverse barrier", "definition": "The energy of the saddle less that of the path's end.", "eV": {"r²SCAN+rVV10": 2.18, "HSE06-D3(BJ)": 2.43, "rev-vdW-DF2": 1.69, "RPBE": 1.73}, "agreement": "The slab's 3 methods with dispersion span 0.74 eV, or 34% of r²SCAN+rVV10's value.", "zero_point_term_to_add_eV": {"r²SCAN+rVV10": 0.0}}, {"quantity": "largest rise", "definition": "Each method's own largest rise from one state to a later one, between the reactants and the products, among the states that it calculated. In r²SCAN+rVV10 it's from the path's start to the saddle.", "eV": {"r²SCAN+rVV10": 0.37, "HSE06-D3(BJ)": 0.66, "rev-vdW-DF2": 0.16, "RPBE": 0.32}, "agreement": "The slab's 3 methods with dispersion span 0.50 eV, or 135% of r²SCAN+rVV10's value.", "zero_point_term_to_add_eV": {"r²SCAN+rVV10": -0.05}}, {"quantity": "adsorption energy", "definition": "The energy of the path's start less that of the reactants apart. It's negative where the gas binds, before it reacts. Only places near the reacting sites were searched.", "eV": {"r²SCAN+rVV10": -0.23, "HSE06-D3(BJ)": -0.15, "rev-vdW-DF2": -0.16, "RPBE": 0.14}, "agreement": "The slab's 3 methods with dispersion agree on the sign, and span 0.08 eV, or 35% of r²SCAN+rVV10's value. RPBE, without dispersion, has the opposite sign to r²SCAN+rVV10.", "zero_point_term_to_add_eV": {"r²SCAN+rVV10": 0.01}}, {"quantity": "reaction energy", "definition": "The energy of the path's end less that of the reactants apart. It's negative where the step releases energy. The product is the minimum in which this path ends, and may not be the lowest.", "eV": {"r²SCAN+rVV10": -2.04, "HSE06-D3(BJ)": -1.93, "rev-vdW-DF2": -1.69, "RPBE": -1.42}, "agreement": "The slab's 3 methods with dispersion agree on the sign, and span 0.35 eV, or 17% of r²SCAN+rVV10's value. RPBE, without dispersion, has the same sign as r²SCAN+rVV10.", "zero_point_term_to_add_eV": {"r²SCAN+rVV10": -0.04}}, {"quantity": "reaction energy to the lowest product found", "definition": "The energy of the same bond's splitting, to the lowest product of a separate search over sites and conformers, which a learned potential proposed and DFT relaxed. No path to that product was calculated. This case's series take this value. In it N88 is bonded to F91, F90 and Ge70; F89 is bonded to Ge63.", "eV": {"r²SCAN+rVV10": -3.21, "HSE06-D3(BJ)": -3.12, "rev-vdW-DF2": -2.85, "RPBE": -2.4}, "agreement": "The slab's 3 methods with dispersion agree on the sign, and span 0.36 eV, or 11% of r²SCAN+rVV10's value. RPBE, without dispersion, has the same sign as r²SCAN+rVV10."}], "rate_constants": {"about": "log₁₀ of rates in s⁻¹ over one saddle at one site, by harmonic transition-state theory. Each takes its method's energies, and r²SCAN+rVV10's quantum vibrations of the atoms that the zero-point terms cover, with those under 50 cm⁻¹ raised to that. The spread is that of the methods with dispersion. It isn't the whole error, since tunnelling, other paths, anharmonic motion and the other atoms' entropy are left out. None is given where a barrier is too low for the theory, or from a molecule that the method binds by under 3kT. They haven't been checked against measurements, and aren't rates of growth or etching.", "tables": [{"of": "From the gas over the saddle. It's for a free site and an ideal gas at 1 Torr, and holds while adsorbed molecules mostly desorb again. None is given where they would mostly fill the site.", "rates": [{"celsius": 25, "log10_per_second": {"r²SCAN+rVV10": -0.1, "HSE06-D3(BJ)": -6.3, "rev-vdW-DF2": 2.2, "RPBE": -3.2}, "spread_in_decades": 8.5}, {"celsius": 250, "log10_per_second": {"r²SCAN+rVV10": 1.1, "HSE06-D3(BJ)": -2.4, "rev-vdW-DF2": 2.5, "RPBE": -0.6}, "spread_in_decades": 4.9}, {"celsius": 600, "log10_per_second": {"r²SCAN+rVV10": 2.0, "HSE06-D3(BJ)": -0.1, "rev-vdW-DF2": 2.9, "RPBE": 1.0}, "spread_in_decades": 3.0}]}, {"of": "From the path's start over the saddle. The molecule can desorb instead, so this doesn't rank gases by how readily they react.", "rates": [{"celsius": 25, "log10_per_second": {"r²SCAN+rVV10": 6.5, "HSE06-D3(BJ)": 1.6, "rev-vdW-DF2": 10.0, "RPBE": null}, "spread_in_decades": 8.4}, {"celsius": 250, "log10_per_second": {"r²SCAN+rVV10": 9.0, "HSE06-D3(BJ)": 6.2, "rev-vdW-DF2": 11.0, "RPBE": null}, "spread_in_decades": 4.8}]}, {"of": "Backwards from the path's end over the saddle.", "rates": [{"celsius": 25, "log10_per_second": {"r²SCAN+rVV10": -25.0, "HSE06-D3(BJ)": -29.3, "rev-vdW-DF2": -16.8, "RPBE": -17.5}, "spread_in_decades": 12.5}, {"celsius": 250, "log10_per_second": {"r²SCAN+rVV10": -9.2, "HSE06-D3(BJ)": -11.7, "rev-vdW-DF2": -4.5, "RPBE": -5.0}, "spread_in_decades": 7.2}, {"celsius": 600, "log10_per_second": {"r²SCAN+rVV10": -0.8, "HSE06-D3(BJ)": -2.3, "rev-vdW-DF2": 2.0, "RPBE": 1.7}, "spread_in_decades": 4.3}]}]}, "states": {"about": "All of these are r²SCAN+rVV10's, unless a key names another method. An atom's number is its place in the cell, and a bonded neighbour is any atom within about 1.3 times the sum of the covalent radii, which at a saddle can be a mere contact. Energies count from the surface before the step, with any arriving gas far away. An imaginary wavenumber is from DFT's curvature along a direction that the optimiser's model gave, so its size is a lower limit. Bader's charges are left out where their basins were doubtful, and on a slab with covalent bonds between like atoms, where their signs can mislead. Löwdin's are on another scale, and are too positive by the electrons that their orbitals miss, as their mean shows. Atoms' moments are Hirshfeld's. A slab's gap and edges are those of the whole thin slab at its k-points, surface states and underside included, so they aren't the material's own. Those points omit Γ, so they can overstate even the slab's gap, and serve only to compare states. Where a molecule has no bound empty level, its LUMO is a state of its box. The dipole is the whole cell's, and is positive where its positive end is on top.", "in_order": [{"state": "the surface before the step", "is": "a minimum", "bonded_neighbours_Å": {"Ge63": "Ge59 2.48, Ge50 2.48, Ge51 2.48"}, "loewdin_charges_e": {"Ge63": -0.09, "mean of all atoms": 0.03}, "gap_eV": {"r²SCAN+rVV10": 0.6, "HSE06-D3(BJ)": 0.89}, "band_edges_from_the_vacuum_eV": {"r²SCAN+rVV10": {"highest_filled": -4.8, "lowest_empty": -4.2}, "HSE06-D3(BJ)": {"highest_filled": -4.88, "lowest_empty": -3.99}}, "dipole_e_Å": -0.22}, {"state": "the arriving gas", "is": "a molecule of NF₃", "lengths_Å": {"F89–N88": 1.38}, "bonded_neighbours_Å": {"N88": "F90 1.38, F91 1.38, F89 1.38", "F89": "N88 1.38"}, "loewdin_charges_e": {"N88": 0.61, "F89": -0.14, "mean of all atoms": 0.04}, "homo_lumo_gap_eV": {"r²SCAN+rVV10": 8.08, "HSE06-D3(BJ)": 9.71}}, {"state": "the path's start", "is": "a minimum", "energy_eV": -0.23, "lengths_Å": {"F89–N88": 1.38, "Ge63–F89": 4.05}, "bonded_neighbours_Å": {"Ge63": "Ge59 2.48, Ge51 2.48, Ge50 2.48", "N88": "F89 1.38, F90 1.38, F91 1.38", "F89": "N88 1.38"}, "loewdin_charges_e": {"Ge63": -0.1, "N88": 0.6, "F89": -0.14, "mean of all atoms": 0.03}, "gap_eV": {"r²SCAN+rVV10": 0.61, "HSE06-D3(BJ)": 0.89}, "dipole_e_Å": -0.16}, {"state": "the saddle", "is": "a saddle", "energy_eV": 0.14, "lengths_Å": {"F89–N88": 1.68, "Ge63–F89": 2.39}, "imaginary_wavenumber_per_cm": 287, "bonded_neighbours_Å": {"Ge63": "Ge51 2.46, Ge59 2.48, Ge50 2.48", "N88": "F91 1.36, F90 1.36, F89 1.68", "F89": "N88 1.68"}, "loewdin_charges_e": {"Ge63": 0.07, "N88": 0.48, "F89": -0.32, "mean of all atoms": 0.03}, "gap_eV": {"r²SCAN+rVV10": 0.61, "HSE06-D3(BJ)": 0.89}, "dipole_e_Å": -0.34}, {"state": "the path's end", "is": "a minimum", "energy_eV": -2.04, "lengths_Å": {"F89–N88": 4.47, "Ge63–F89": 1.77}, "bonded_neighbours_Å": {"Ge63": "F89 1.77, Ge59 2.43, Ge50 2.43, Ge51 2.43", "N88": "F91 1.36, F90 1.36", "F89": "Ge63 1.77"}, "loewdin_charges_e": {"Ge63": 0.59, "N88": 0.34, "F89": -0.49, "mean of all atoms": 0.03}, "moments_muB": {"cell": 0.0, "N88": -0.69, "Ge75": 0.17, "F91": -0.12, "F90": -0.12}, "gap_eV": {"r²SCAN+rVV10": 0.13, "HSE06-D3(BJ)": 0.37}, "dipole_e_Å": -0.36}]}, "structures": {"about": "Positions in Å of the reacting groups and the atoms that hold them, with the vacuum along +z. The minima and saddles are r²SCAN+rVV10's. The slab is periodic in its plane, so two bonded atoms may be printed a cell apart.", "the path's start": "Ge50 2.15 4.01 14.23; Ge51 -1.06 5.87 14.23; Ge59 -1.07 2.15 14.23; Ge63 0.00 4.01 15.48; N88 -2.27 8.01 18.34; F89 -1.65 6.90 17.78; F90 -3.49 8.00 17.68; F91 -1.62 9.05 17.70", "the saddle": "Ge50 2.18 4.02 14.23; Ge51 -1.08 5.89 14.21; Ge59 -1.09 2.13 14.23; Ge63 -0.01 4.03 15.41; N88 -1.29 6.26 18.55; F89 -0.71 5.23 17.35; F90 -2.56 6.44 18.09; F91 -0.68 7.42 18.18", "the path's end": "Ge50 2.34 4.01 14.17; Ge51 -1.19 6.03 14.18; Ge59 -1.20 1.99 14.18; Ge63 0.00 4.01 14.83; N88 -1.34 8.14 17.64; F89 0.01 4.01 16.60; F90 -2.67 7.92 17.44; F91 -1.27 9.48 17.80"}, "notes_on_the_results": {"doubts": ["The (2×2) pattern is a model of the real face's larger c(2×8) reconstruction.", "A lower electronic state turned up at the path's end, and was relaxed there. The path itself was followed in a higher one."]}, "run_times": ["search for the step's paths with the learned potential PET-MAD and D3(BJ) (91 atoms): 2,141 s on 16 vCPUs (AMD EPYC).", "starts for a second search with the learned potential PET-MAD and D3(BJ) (91 atoms): 286 s on 8 vCPUs (AMD EPYC).", "searches for saddles and their ends with a learned potential, and not DFT (91 atoms): 16 s on one shared H100.", "r²SCAN+rVV10 relaxation, with the learned potential PET-MAD choosing the steps, 9 runs (87 to 91 atoms): 207 to 684 s each on 16 vCPUs (AMD EPYC, AMD EPYC 9755, Intel Xeon, Intel Xeon 6975P-C).", "r²SCAN+rVV10 single point, with a search for lower electronic states, 12 runs (87 to 91 atoms): 336 to 3,045 s each on 16 vCPUs (AMD EPYC, AMD EPYC 9755, Intel Xeon, Intel Xeon 6975P-C, Intel Xeon Platinum 8488C).", "r²SCAN+rVV10 relaxation of a molecule in the DFT code, with the learned potential PET-MAD choosing the steps (4 atoms): 17 s on 8 vCPUs (AMD EPYC).", "r²SCAN+rVV10 single point of a molecule in the DFT code, with a search for lower electronic states (4 atoms): 14 s on 8 vCPUs (AMD EPYC).", "r²SCAN+rVV10 search for saddles and their ends in the DFT code, with the learned potential PET-MAD choosing the steps (91 atoms): 7,318 s on 16 vCPUs (Intel Xeon).", "r²SCAN+rVV10 relaxation, with the learned potential PET-MAD choosing the steps (91 atoms): 1,159 s on 32 vCPUs (AMD EPYC).", "r²SCAN+rVV10 single point, with a search for lower electronic states (91 atoms): 443 s on 32 vCPUs (Intel Xeon).", "rev-vdW-DF2 single point, with a search for lower electronic states, 2 runs (87 to 91 atoms): 405 to 465 s each on 16 vCPUs (AMD EPYC 9755, Intel Xeon 6975P-C).", "RPBE single point, with a search for lower electronic states, 2 runs (87 to 91 atoms): 454 to 461 s each on 16 vCPUs (AMD EPYC 9755, Intel Xeon).", "HSE06-D3(BJ) single point, with a search for lower electronic states, 2 runs (87 to 91 atoms): 31 to 40 s each on one H100.", "rev-vdW-DF2 single point of a molecule in the DFT code, with a search for lower electronic states (4 atoms): 11 s on 8 vCPUs (AMD EPYC).", "RPBE single point of a molecule in the DFT code, with a search for lower electronic states (4 atoms): 6 s on 8 vCPUs (AMD EPYC).", "HSE06-D3(BJ) single point of a molecule in the DFT code, with a search for lower electronic states (4 atoms): 12 s on 8 vCPUs (AMD EPYC).", "rev-vdW-DF2 single points on 3 structures in the DFT code, with a search for lower electronic states (91 atoms): 404 s on 32 vCPUs (AMD EPYC).", "RPBE single points on 3 structures in the DFT code, with a search for lower electronic states (91 atoms): 527 s on 32 vCPUs (AMD EPYC).", "HSE06-D3(BJ) single points on 3 structures in the DFT code, with a search for lower electronic states (91 atoms): 136 s on one H100.", "r²SCAN+rVV10 force constants by finite differences in the DFT code (91 atoms): 2,838 s on 32 vCPUs (Intel Xeon).", "r²SCAN+rVV10 force constants by finite differences in the DFT code (4 atoms): 47 s on 8 vCPUs (AMD EPYC).", "r²SCAN+rVV10 force constants by finite differences in the DFT code, 3 runs (87 to 91 atoms): 1,208 to 4,210 s each on 16 vCPUs (Intel Xeon)."]}